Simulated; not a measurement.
{"formula": "Cs2Ac2US6", "space_group": "C2/m", "property": "magnetic ordering temperature, exchange couplings and magnons", "method": {"name": "r²SCAN+rVV10 fit to collinear orders' energies, with a classical Monte Carlo", "program": "The DFT code and UppASD 6.0.2", "known_error": "Our tests had too few crystals with such spins to give its error."}, "notes": ["These values belong to the calculated collinear order, which may well not be the real one, and another order would have others.", "The couplings are from the energies of collinear orders, with the relaxed crystal held. 10 runs were made, in cells of up to 22 atoms. The k-meshes have 24 to 32 points.", "The Curie–Weiss temperature is much rougher than an ordering temperature, and can have the wrong sign where couplings compete.", "With the same couplings, quantum spins S would have mean-field and Curie–Weiss temperatures (S + 1)/S times as large as these classical ones.", "The remaining notes are on the crystal's structure and ground state.", "A partly filled 5f shell has several states in r²SCAN, and a calculation can end in one that is up to 0.1 eV per atom above the lowest, with another gap and another ranking of the magnetic orders.", "The ground state's moments on uranium are the spins alone, without the orbital moments that spin–orbit coupling brings. The real moments on uranium, and their order, may be quite different, or they may vanish.", "r²SCAN puts the filled 5f levels of uranium too high and the empty ones too low, so the real gap may be much wider than r²SCAN's.", "With spin–orbit coupling a gap in r²SCAN+rVV10 is usually too narrow, so it needn't be nearer the real one than the gap without.", "r²SCAN+rVV10 can choose the wrong magnetic order, or give one to a crystal that really has none."], "caution": "Some of these results are doubtful; see the notes after them.", "structure": {"cell": {"a": 7.504, "b": 12.841, "c": 8.514, "beta": 107.12}, "sites": [["Cs", "4g", 0, 0.1707, 0], ["Ac", "4h", 0, 0.3342, 0.5], ["U", "2c", 0, 0, 0.5], ["S", "4i", 0.2408, 0, 0.3156], ["S", "8j", 0.2161, 0.1558, 0.6844]], "relaxed_in": "r²SCAN+rVV10", "starting_structure": "a calculated one from the Alexandria database"}, "values": {"curie_temperature_K": null}, "ground_state": {"method": "r²SCAN+rVV10", "program": "dft", "energy_above_hull_meV_per_atom": 59, "magnetic_order": "ferromagnetic", "kind_of_order_is_decided_in_this_method": false}, "notes_on_the_results": {"notes": ["Because of the f moments of U, none of the figures below is given as a value.", "They are fitted to E = −Σ J e·e over pairs of unit vectors, so a positive J favours parallel spins. There are 3 couplings, out to 8.5 Å, which take in those of longer bonds. Of the couplings, 1 is too small to tell from none, and taken as none. The fit misses the energies by 0.01 meV per spin, where those energies span 0.27 meV per spin. The spins are U 2.0 μB, by the orders' net moments. Spin–orbit coupling is left out, and the functional describes the f moments of U badly, so what follows may be far from the truth.", "The chief couplings in meV, each with the first atom's number of such neighbours: U–U +0.05 (4 at 7.44 Å), +0.08 (2 at 7.50 Å).", "All of one atom's couplings add up to: U +0.36 meV.", "In the model this order is stable against every small turn, so no spiral, canting or other order lies lower.", "In a classical Monte Carlo (UppASD) it orders at 0.65 K, against 1.4 K in mean field. In one direction its order has next to no stiffness, since its layers or chains are hardly coupled or since couplings cancel, and a lone layer or chain of such spins never quite orders. So the Monte Carlo's figure is only an estimate: the temperature at which the order spreads across the finite sample that was simulated, or across one of its layers. Whether and where the real crystal orders would depend on its anisotropy and on quantum fluctuations, which are left out. The Curie–Weiss temperature is +1.4 K for these classical spins.", "Magnons, by UppASD's linear spin-wave theory without anisotropy: their band is 0.55 meV wide, and some spins twist almost freely, at least in one direction, so no stiffness is given for the long waves.", "The remaining notes are on the crystal's structure and ground state.", "The magnetic order is undecided, since the lowest states are too close to rank with confidence. The spins lie 7.4 Å or more apart and hardly couple, so they would be paramagnetic at all but the lowest temperatures."]}, "run_times": {"this_property": ["r²SCAN+rVV10 single point, 10 runs (22 atoms, spin-polarised): from 44 s (30 k-points) to 3.0 min (24 k-points) on 16 vCPUs, summing to 17 min.", "UppASD, classical Heisenberg Monte Carlo temperature scan with the model's ground state and spin waves (1 spin and 3 couplings per cell, supercells of some thousands of spins): 43 s on 16 vCPUs (AMD EPYC).", "Together these used 4.8 vCPU-hours."]}}